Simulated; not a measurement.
{"formula": "Ba3AsAt2", "space_group": "C2/m", "property": "electric field gradients and quadrupole couplings", "method": {"name": "r²SCAN+rVV10", "program": "dft", "known_error": "In our tests on 74 crystals, 83 quadrupole couplings of various elements lay typically 10% from the measured ones, and within 25% four times in five, though small ones can be far off."}, "notes": ["The gradients are for atoms at rest. Vzz is the tensor's principal value of largest size. A coupling is the size of eQVzz/h, for the isotope's tabulated quadrupole moment Q (Stone, IAEA, INDC(NDS)-0833, 2021). A site's number counts its element's sites in the structure's order.", "Spin–orbit coupling is left out, which can move the gradients at and beside At. In our tests it moved some heavy elements' by next to nothing, and Bi's in Bi₂Se₃ by over half.", "We haven't compared a gradient at At1, At2 and At3 with measurement, so the known error doesn't cover it.", "The remaining notes are on the crystal's structure and ground state.", "Nearly all the compounds of At from which the hull is built are copies of like elements' compounds, so a missing competing phase is likelier than usual.", "Spin–orbit coupling, left out unless a result names it, is strong in At. In our r²SCAN tests it raised four astatides' formation energies by 0.2 eV per At atom, lowered KAtF₄'s by as much, and narrowed the astatides' gaps by up to 0.9 eV."], "caution": "Some of these results are doubtful; see the notes after them.", "values": {"sites": {"Ba1": {"Vzz_1e21_V_per_m2": 6.15, "asymmetry": 0.83, "isotope": "137Ba", "quadrupole_coupling_size_MHz": 35.1, "highest_NQR_line_MHz": 19.5}, "Ba2": {"Vzz_1e21_V_per_m2": 6.39, "asymmetry": 0.78, "isotope": "137Ba", "quadrupole_coupling_size_MHz": 36.5, "highest_NQR_line_MHz": 20.0}, "As": {"Vzz_1e21_V_per_m2": 1.05, "asymmetry": 0.1, "Vzz_axis": "at 64° to its shortest bond (to Ba)", "isotope": "75As", "quadrupole_coupling_size_MHz": 7.86, "highest_NQR_line_MHz": 3.94}, "At1": {"Vzz_1e21_V_per_m2": 4.1, "asymmetry": 0.1}, "At2": {"Vzz_1e21_V_per_m2": -7.23, "asymmetry": 0.12}, "At3": {"Vzz_1e21_V_per_m2": 3.81, "asymmetry": 0.72}}}, "structure": {"cell": {"a": 8.499, "b": 14.657, "c": 8.722, "beta": 108.78}, "sites": [["Ba", "4i", 0.2924, 0, 0.7902], ["Ba", "8j", 0.2454, 0.3189, 0.7817], ["As", "4g", 0, 0.3314, 0], ["At", "2a", 0, 0, 0], ["At", "2d", 0, 0.5, 0.5], ["At", "4h", 0, 0.1549, 0.5]], "relaxed_in": "r²SCAN+rVV10", "starting_structure": "a guess, made by putting other elements into another crystal's structure, with its cell estimated from like compounds, by learned potentials and a fit to DFT's volumes"}, "ground_state": {"method": "r²SCAN+rVV10", "program": "dft", "energy_above_hull_meV_per_atom": 0, "magnetic_order": "none"}, "notes_on_the_results": {"notes": ["By Löwdin's projections, As's p orbital along the axis of Vzz holds 1.35 electrons, and the two across it 1.34 each on average. These counts move charge from anions to cations, so they compare only between sites with like neighbours, and to about 0.03 electron. In our tests an imbalance of under 0.2 electron followed the gradient poorly.", "At Ba1, Ba2, At1, At2 and At3, a coarser mesh of k-points may change the gradient by up to a quarter, or by 0.04 × 10²¹ V/m² where it is small.", "Where the asymmetry is near 1, Vzz's sign and axis say little."]}, "run_times": {"this_property": ["r²SCAN+rVV10 single point with electric field gradients, 2 runs (12 atoms): 50 s (192 k-points) and 85 s (448 k-points) on 16 vCPUs (Intel Xeon).", "r²SCAN+rVV10 single point (12 atoms, 192 k-points): 23 s on 16 vCPUs (AMD EPYC).", "Together these used 42 vCPU-minutes."]}}